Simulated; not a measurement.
{"material": "amorphous SiO₂/largely crystalline HfO₂ with an oxide layer of 50% In and 50% Li", "family": "dipole layers between amorphous silica and largely crystalline hafnia", "design": {"dopant": "Li", "codopant": "In", "share": 50}, "added_cations_1e14_per_cm2": {"In": 3.63, "Li": 3.63}, "method": "Learned potentials made this structure. NEP89 quenched the two films, and PET-MAD relaxed them, and then, with every mass set to 25 u, melted the middle of the stack at 5000 K, held it at 3200 K for 4.5 ps, cooled it to 1400 K in 9 ps and then to 100 K, and relaxed it. r²SCAN at 500 eV (PAW, Γ point, dipole correction) then relaxed it for up to 12 steps, towards 0.12 eV/Å. Atoms tagged 0 stayed where the potentials put them, and those tagged 2 moved as one body. The undoped stacks' and crystalline oxides' values were calculated beforehand in the DFT code, with the same PAW files. A threshold shift is the vacuum step of a blank, which is the same stack with a layer of HfO₂, less this stack's.", "check_against_measurements": "This method missed its check: for six elements, differences between mean shifts were 0.32 V off, where 0.25 was allowed and predicting no change gives 0.44. That supports a large change's direction, and not its size. The other quantities are unchecked. No measured shift was compared for In. No measured shift was compared for Li.", "limits": "There is no silicon channel, gate metal or fixed charge, and the layer was put at the interface by hand. The potentials have no explicit long-range electrostatics. PET-MAD's energies favour large dipoles more than r²SCAN's do, so it probably exaggerates differences between layers. The slab's free faces can set its gap. The melt's height is fixed by an assumed volume for each oxide, which the added thickness mostly repeats.", "note": "This is one small glass. Its step scatters from glass to glass by 0.6 to 1.2 V, depending on the layer, so only the mean of many is a prediction. A state's shares are as the DFT code divides it among the atoms, and another division would give other shares.", "zero_of_the_shifts": "The blank only adds HfO₂ to HfO₂, which should shift nothing, yet its vacuum step lies 0.26 ± 0.05 V from that of the stack with no layer, for an unknown cause. So the zero of these shifts is unsure by about that much, and those from the blank were mostly more negative than the measured ones.", "threshold_shift_of_all_cells_V": {"mean": -0.662, "standard_error": 0.074, "cells": 127, "mean_from_the_stack_with_no_layer": -0.394}, "r2SCAN": {"vacuum_step_hafnia_less_silica_eV": -0.979, "slab_gap_eV": 3.396, "highest_filled_state_shares": {"O": 0.96, "Si": 0.03, "Hf": 0.01, "Li": 0.0, "In": 0.0}, "lowest_empty_state_shares": {"O": 0.52, "Si": 0.07, "Hf": 0.01, "Li": 0.03, "In": 0.38}, "threshold_shift_V": 0.01, "largest_force_left_eV_per_angstrom": 0.27, "dopants": {"In": {"effective_coordination_number": 4.81, "oxygen_bond_angstrom": 2.124, "share_of_its_oxygens_on_Si": 0.67, "share_of_its_oxygens_on_Hf": 0.44}, "Li": {"effective_coordination_number": 3.18, "oxygen_bond_angstrom": 1.922, "share_of_its_oxygens_on_Si": 0.93, "share_of_its_oxygens_on_Hf": 0.21}}, "Si_O_Si_bridges": 35, "oxygens_on_one_Si": 25, "O_O_bonds": 0}, "structure_from_the_learned_potentials": {"cell_angstrom": [10.5, 10.5, 28.0], "elements": "O O O Si O O Si O O Si Si Si O O Si Si O Si O Si O Si Si Si O O Si O Si O O O Si Si O O Si O O Si O O Si O O O O O O O O O O Si O Si Si O O Si O O O O O O O O Si O O O O Hf Hf O O O O O O O O Hf Hf O O Hf O O O Hf O O O O Hf Hf O O O O Hf O Hf O O O Hf O Hf Hf O O O O O Hf Hf Hf O O O Hf Hf O O Hf O Hf O O O Hf O Hf O O O O Hf O Hf O O O Li Li O O In Li Li O O O O In In In", "tags": "0110111100111100010000100000110111010111101111010000110011100111100010102121122122212112121111111122221112222122121112211221221112222211211222111111111111111111", "positions_angstrom": [[9.99, 1.163, 5.272], [6.031, 10.015, 12.74], [2.233, 0.42, 17.364], [6.334, 0.602, 7.061], [10.291, 8.319, 9.226], [6.428, 6.124, 15.148], [0.007, 1.017, 11.259], [10.407, 3.983, 17.395], [8.33, 4.993, 7.764], [7.31, 4.896, 9.028], [1.138, 2.118, 8.762], [5.932, 9.34, 9.363], [9.388, 5.133, 11.894], [2.427, 1.305, 8.581], [10.016, 8.405, 7.652], [2.273, 7.023, 6.882], [2.165, 5.665, 5.984], [7.576, 6.405, 14.017], [5.89, 4.426, 8.348], [10.462, 2.546, 6.061], [2.137, 4.033, 8.053], [7.879, 7.685, 5.838], [3.619, 4.698, 11.839], [8.198, 4.75, 6.147], [9.816, 9.944, 7.151], [5.176, 10.099, 6.51], [4.969, 8.501, 6.731], [7.59, 0.715, 6.043], [7.692, 1.714, 14.552], [7.512, 6.17, 10.069], [8.616, 7.689, 7.276], [8.998, 0.511, 11.256], [4.963, 2.628, 13.548], [10.435, 6.601, 14.939], [2.608, 6.528, 8.407], [7.561, 3.872, 10.323], [9.007, 10.452, 5.826], [4.339, 1.152, 13.88], [3.355, 4.727, 10.241], [7.912, 5.099, 11.395], [1.762, 7.835, 11.123], [3.49, 7.952, 6.287], [5.778, 9.192, 16.868], [7.019, 5.428, 12.74], [0.423, 2.222, 10.198], [5.468, 0.098, 17.751], [8.546, 9.016, 5.075], [6.582, 2.469, 13.604], [6.987, 0.029, 8.426], [0.841, 7.789, 6.931], [8.214, 6.169, 5.304], [1.482, 3.083, 5.7], [3.629, 9.125, 13.383], [4.887, 10.078, 13.862], [6.249, 7.796, 5.994], [5.566, 3.624, 6.949], [2.182, 5.217, 9.249], [4.272, 6.161, 12.222], [0.982, 10.258, 10.69], [2.477, 4.132, 6.468], [10.492, 2.224, 7.643], [0.543, 1.351, 12.74], [7.049, 8.857, 10.41], [4.57, 9.662, 10.271], [2.218, 4.6, 12.724], [5.664, 2.043, 7.262], [4.088, 3.887, 6.321], [4.992, 8.235, 8.32], [0.44, 8.719, 10.698], [6.736, 4.058, 5.9], [0.807, 5.366, 9.982], [9.41, 3.754, 5.717], [3.544, 0.529, 20.912], [9.068, 0.516, 18.848], [2.132, 5.786, 21.396], [2.356, 2.268, 19.2], [2.722, 9.295, 19.352], [8.753, 2.287, 22.876], [8.754, 9.283, 22.877], [2.271, 5.706, 19.227], [1.017, 0.536, 21.111], [6.268, 4.037, 21.112], [0.695, 9.287, 22.923], [7.925, 9.543, 12.294], [10.048, 0.535, 22.503], [1.301, 2.287, 15.453], [2.015, 7.591, 17.391], [2.133, 9.286, 21.397], [5.103, 3.853, 17.143], [8.754, 5.787, 22.878], [10.072, 9.146, 18.529], [8.988, 4.126, 18.778], [4.614, 8.227, 17.41], [10.143, 2.217, 19.128], [7.613, 3.969, 17.387], [5.465, 9.56, 15.307], [3.473, 7.439, 18.785], [6.318, 2.323, 17.582], [8.796, 7.53, 20.919], [3.503, 9.284, 22.87], [8.796, 0.531, 20.92], [0.694, 2.287, 22.924], [0.903, 9.326, 16.976], [4.763, 5.85, 18.653], [1.0, 5.757, 17.521], [6.269, 0.538, 21.111], [3.543, 4.033, 20.913], [1.015, 4.036, 21.108], [4.796, 7.536, 22.498], [10.27, 7.426, 16.35], [7.384, 9.287, 21.404], [2.131, 2.287, 21.396], [7.695, 9.434, 19.363], [5.942, 2.286, 22.925], [7.516, 5.931, 19.163], [10.117, 0.732, 17.011], [8.397, 0.318, 13.95], [4.796, 0.535, 22.497], [10.048, 4.035, 22.502], [1.033, 2.275, 17.57], [4.823, 2.246, 19.011], [1.018, 7.535, 21.11], [6.269, 7.537, 21.113], [3.776, 4.026, 18.696], [4.796, 4.036, 22.497], [5.943, 5.786, 22.925], [9.939, 6.054, 18.735], [10.432, 1.1, 14.597], [2.403, 4.048, 17.194], [7.383, 2.287, 21.403], [3.501, 2.284, 22.867], [3.503, 5.787, 22.868], [0.696, 5.785, 22.923], [10.048, 7.535, 22.502], [0.758, 9.775, 15.071], [8.527, 7.711, 18.674], [3.545, 7.532, 20.912], [7.141, 8.25, 17.161], [7.619, 2.045, 19.146], [8.793, 4.034, 20.92], [7.383, 5.787, 21.405], [5.943, 9.288, 22.924], [3.655, 0.549, 18.791], [1.025, 5.456, 15.44], [4.351, 3.752, 14.561], [6.966, 1.404, 15.964], [5.25, 5.41, 13.863], [1.752, 8.799, 13.817], [9.661, 8.389, 11.606], [0.672, 7.235, 13.662], [3.88, 8.133, 11.586], [8.497, 7.743, 10.038], [3.031, 0.213, 9.857], [9.042, 2.55, 14.781], [7.678, 7.888, 13.428], [4.544, 3.368, 12.119], [9.01, 5.92, 14.606], [6.289, 5.673, 17.187], [2.328, 3.942, 14.854], [0.696, 5.98, 11.971]]}, "structure_after_r2SCAN": {"cell_angstrom": [10.5, 10.5, 28.0], "elements": "O O O Si O O Si O O Si Si Si O O Si Si O Si O Si O Si Si Si O O Si O Si O O O Si Si O O Si O O Si O O Si O O O O O O O O O O Si O Si Si O O Si O O O O O O O O Si O O O O Hf Hf O O O O O O O O Hf Hf O O Hf O O O Hf O O O O Hf Hf O O O O Hf O Hf O O O Hf O Hf Hf O O O O O Hf Hf Hf O O O Hf Hf O O Hf O Hf O O O Hf O Hf O O O O Hf O Hf O O O Li Li O O In Li Li O O O O In In In", "tags": "0110111100111100010000100000110111010111101111010000110011100111100010102121122122212112121111111122221112222122121112211221221112222211211222111111111111111111", "positions_angstrom": [[9.99, 1.163, 5.272], [6.096, 10.347, 12.564], [2.41, 0.904, 17.101], [6.334, 0.602, 7.061], [10.296, 8.331, 9.22], [6.464, 6.515, 15.013], [0.108, 1.215, 11.104], [10.55, 4.417, 17.164], [8.33, 4.993, 7.764], [7.31, 4.896, 9.028], [1.274, 2.282, 8.641], [5.958, 9.382, 9.33], [9.35, 5.687, 11.74], [2.52, 1.408, 8.396], [10.016, 8.405, 7.652], [2.273, 7.023, 6.882], [2.165, 5.665, 5.984], [7.618, 6.707, 13.893], [5.89, 4.426, 8.348], [10.462, 2.546, 6.061], [2.137, 4.033, 8.053], [7.879, 7.685, 5.838], [3.699, 4.88, 11.742], [8.198, 4.75, 6.147], [9.816, 9.944, 7.151], [5.176, 10.099, 6.51], [4.969, 8.501, 6.731], [7.59, 0.715, 6.043], [7.796, 1.96, 14.392], [7.371, 6.247, 9.979], [8.616, 7.689, 7.276], [9.071, 0.792, 11.093], [5.039, 2.847, 13.414], [10.473, 6.96, 14.814], [2.608, 6.528, 8.407], [7.667, 3.979, 10.367], [9.007, 10.452, 5.826], [4.36, 1.402, 13.738], [3.406, 4.792, 10.162], [7.892, 5.313, 11.341], [1.803, 8.017, 11.031], [3.49, 7.952, 6.287], [5.969, 9.465, 16.619], [7.05, 5.619, 12.711], [0.636, 2.431, 10.115], [5.445, 0.215, 17.584], [8.546, 9.016, 5.075], [6.651, 2.658, 13.456], [6.987, 0.029, 8.426], [0.841, 7.789, 6.931], [8.214, 6.169, 5.304], [1.482, 3.083, 5.7], [3.702, 9.365, 13.205], [4.937, 10.349, 13.665], [6.249, 7.796, 5.994], [5.566, 3.624, 6.949], [2.178, 5.244, 9.25], [4.356, 6.344, 12.079], [1.031, 10.436, 10.479], [2.477, 4.132, 6.468], [10.492, 2.224, 7.643], [0.662, 1.47, 12.593], [7.066, 8.914, 10.39], [4.598, 9.805, 10.172], [2.295, 4.845, 12.626], [5.664, 2.043, 7.262], [4.088, 3.887, 6.321], [4.992, 8.235, 8.32], [0.485, 8.912, 10.606], [6.736, 4.058, 5.9], [0.821, 5.402, 9.996], [9.41, 3.754, 5.717], [3.677, 0.977, 20.629], [9.169, 0.944, 18.566], [2.265, 6.234, 21.114], [2.493, 2.729, 18.951], [2.834, 9.691, 18.991], [8.886, 2.736, 22.594], [8.887, 9.731, 22.595], [2.41, 6.167, 18.955], [1.15, 0.985, 20.829], [6.401, 4.486, 20.829], [0.828, 9.735, 22.641], [7.987, 9.83, 12.152], [10.181, 0.984, 22.221], [1.373, 2.657, 15.231], [2.271, 7.978, 17.05], [2.266, 9.734, 21.114], [5.232, 4.4, 16.919], [8.886, 6.236, 22.596], [10.3, 9.61, 18.353], [9.133, 4.559, 18.521], [5.067, 8.183, 17.119], [10.264, 2.64, 18.878], [7.77, 4.458, 17.11], [5.51, 9.859, 15.11], [3.668, 7.818, 18.524], [6.49, 2.892, 17.3], [8.929, 7.979, 20.636], [3.636, 9.732, 22.587], [8.929, 0.98, 20.638], [0.827, 2.735, 22.642], [1.191, 9.749, 16.868], [4.904, 6.188, 18.69], [1.126, 6.188, 17.299], [6.402, 0.987, 20.828], [3.676, 4.481, 20.631], [1.148, 4.484, 20.826], [4.929, 7.984, 22.216], [10.334, 7.741, 16.275], [7.517, 9.735, 21.122], [2.264, 2.735, 21.114], [7.869, 9.849, 19.076], [6.075, 2.734, 22.642], [7.668, 6.438, 18.84], [10.264, 1.144, 16.778], [8.493, 0.553, 13.838], [4.928, 0.983, 22.214], [10.181, 4.484, 22.22], [1.148, 2.7, 17.342], [4.985, 2.658, 18.672], [1.151, 7.984, 20.828], [6.402, 7.986, 20.831], [3.9, 4.437, 18.465], [4.929, 4.484, 22.215], [6.076, 6.234, 22.643], [10.122, 6.444, 18.588], [10.538, 1.381, 14.463], [2.536, 4.476, 16.94], [7.516, 2.735, 21.121], [3.634, 2.732, 22.584], [3.636, 6.236, 22.586], [0.829, 6.233, 22.64], [10.181, 7.983, 22.22], [0.925, 10.086, 14.969], [8.782, 8.158, 18.347], [3.678, 7.98, 20.629], [7.48, 8.791, 16.811], [7.742, 2.523, 18.872], [8.926, 4.483, 20.638], [7.516, 6.235, 21.123], [6.076, 9.736, 22.642], [3.815, 0.973, 18.532], [1.116, 5.842, 15.234], [4.468, 3.992, 14.421], [7.103, 1.709, 15.85], [5.342, 5.651, 13.791], [1.829, 9.112, 13.671], [9.727, 8.72, 11.564], [0.677, 7.598, 13.524], [3.932, 8.289, 11.467], [8.533, 7.757, 10.152], [3.067, 0.341, 9.711], [9.13, 2.836, 14.545], [7.708, 8.156, 13.236], [4.622, 3.555, 11.987], [9.052, 6.262, 14.515], [6.358, 6.223, 17.068], [2.449, 4.303, 14.721], [0.762, 6.22, 11.913]]}, "run_times": ["melt and quench of 2 cells with the learned potential PET-MAD, 64 runs (160 atoms): 4,083 to 8,524 s each on 4 vCPUs (AMD EPYC).", "r²SCAN relaxation, 127 runs (160 atoms): 105 to 904 s each on 16 vCPUs (AMD EPYC, Intel Xeon).", "HSE06 single point, 4 runs (160 atoms): 442 to 1,433 s each on 16 vCPUs (AMD EPYC, Intel Xeon)."]}